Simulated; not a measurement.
{"formula": "C12H12Cl4N2O4", "space_group": "C2/c", "property": "spin–orbit splittings at the band edges", "method": {"name": "r²SCAN with spin–orbit coupling", "program": "dft", "known_error": "In our tests on 11 semiconductors with no atom heavier than tellurium, r²SCAN's split-off energies were typically 5% under the measured ones (in Carrier and Wei, arXiv:cond-mat/0403409), while its gaps are usually too narrow, and its spin splittings have had only one test against measurement (Sakano et al., arXiv:1205.3005)."}, "notes": ["The bands, and so the gap, were made self-consistent with spin–orbit coupling, with no atom moved.", "The crystal has an inversion, which with time reversal keeps every level twofold, so no band's spins are split.", "Coordinates of k are in the reciprocal axes of the conventional cell.", "The remaining notes are on the crystal's structure and ground state.", "In a crystal of molecules, the gap in r²SCAN+rVV10 was typically 35 to 45% narrower than by G₀W₀ in our tests."], "structure": {"cell": {"a": 22.035, "b": 5.672, "c": 12.281, "beta": 111.19}, "sites": [["C", "8f", 0.0319, 0.057, 0.244], ["C", "8f", 0.0479, 0.0765, 0.6688], ["C", "8f", 0.1127, 0.0851, 0.6552], ["C", "8f", 0.1759, 0.4513, 0.6768], ["C", "8f", 0.1835, 0.2591, 0.8493], ["C", "8f", 0.2293, 0.4728, 0.8757], ["H", "8f", 0.1058, 0.1167, 0.5639], ["H", "8f", 0.138, 0.0829, 0.1828], ["H", "8f", 0.148, 0.2711, 0.8923], ["H", "8f", 0.2105, 0.0935, 0.8737], ["H", "8f", 0.218, 0.3977, 0.4309], ["H", "8f", 0.2197, 0.0793, 0.0865], ["O", "8f", 0.1626, 0.5004, 0.5743], ["O", "8f", 0.2189, 0.419, 0.2636], ["N", "8f", 0.1524, 0.2738, 0.7234], ["Cl", "8f", 0.0095, 0.2715, 0.9178], ["Cl", "8f", 0.0875, 0.2504, 0.3379]], "relaxed_in": "r²SCAN+rVV10", "starting_structure": "a measured one from the Crystallography Open Database"}, "values": {"r²SCAN_gap_without_the_coupling_eV": 4.04, "r²SCAN_gap_with_the_coupling_eV": 4.04, "valence_top_at": "Γ", "conduction_bottom_at": "near k = (0.04, 0.04, 0.37)", "valence_spin_splitting_meV": 0, "valence_spin_splitting_coefficient_α_eV_Å": 0, "conduction_spin_splitting_meV": 0, "conduction_spin_splitting_coefficient_α_eV_Å": 0}, "ground_state": {"method": "r²SCAN+rVV10", "program": "dft", "energy_above_hull_meV_per_atom": 303, "magnetic_order": "none"}, "notes_on_the_results": {"notes": ["Without the coupling, neither edge is a threefold level that lies clear of the other bands, so no split-off energy is given.", "The remaining notes are on the crystal's structure and ground state.", "Its volume ends 6% smaller than in the measured structure from which it began. The calculation leaves out thermal and zero-point expansion."]}, "run_times": {"this_property": ["r²SCAN single point, 2 runs (68 atoms): 5 s (16 k-points) and 19 s (60 k-points) on 16 vCPUs.", "r²SCAN single point with band energies, 3 runs (68 atoms, 16 k-points): from 18 s (bands at 57 k-points) to 31 s (bands at 45 k-points) on 16 vCPUs, summing to 71 s.", "r²SCAN+SOC single point with band energies (68 atoms, 16 k-points, with a search for the band edges over many further k-points): 41 s on 16 vCPUs (Intel Xeon).", "Together these used 36 vCPU-minutes."]}}